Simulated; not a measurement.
{"material": "amorphous Zn₆₆Si₂₆W₈ oxide", "nominal_atomic_percent": {"O": 58.68, "Si": 10.74, "W": 3.31, "Zn": 27.27}, "how_its_cells_were_made": "The learned potential PET-MAD-S 1.6 cooled 6 melts of about 100 atoms (starting temperature 3100 to 4100 K) at 68 to 90 K/ps, with its pressure corrected to DFT's, to 45% of their starting temperature, and then to 300 K in a few ps. VASP, in r²SCAN+rVV10 without spin, then relaxed each glass's atoms and volume at 0 K. Springs kept the hot anions from pairing. So fast a quench leaves more disorder than a real glass has, and the composition may really crystallise or unmix.", "cell": "Number 6 of 6. One cell's values scatter about the glass's.", "atoms_in_the_cell": {"O": 59, "Si": 10, "W": 4, "Zn": 27}, "structure": {"method": "A learned potential's quench, last relaxed in r²SCAN+rVV10 by our DFT code.", "cubic_cell_side_angstrom": 10.857, "positions_angstrom": {"O": [[0.83, 8.74, 10.02], [1.88, 0.57, 2.57], [6.47, 8.52, 9.71], [6.32, 3.41, 6.74], [10.16, 5.27, 2.99], [2.91, 2.22, 8.43], [3.22, 8.2, 0.33], [10.22, 7.1, 0.47], [4.76, 5.73, 0.17], [8.45, 3.43, 2.57], [0.47, 4.39, 7.33], [5.03, 0.56, 6.43], [2.53, 5.94, 9.5], [7.94, 5.19, 4.5], [7.98, 10.75, 10.0], [10.32, 10.58, 1.76], [6.67, 10.19, 4.28], [6.67, 2.5, 4.21], [7.75, 0.89, 6.31], [4.85, 4.83, 8.56], [10.82, 6.7, 8.59], [9.04, 8.41, 9.4], [7.99, 9.03, 1.04], [7.37, 9.22, 7.11], [6.63, 6.37, 6.61], [7.11, 1.1, 2.06], [8.98, 7.21, 5.8], [9.79, 1.7, 0.22], [10.13, 9.54, 5.74], [1.53, 8.68, 2.47], [4.22, 1.29, 3.55], [9.74, 3.29, 5.54], [5.02, 8.84, 6.18], [4.69, 9.82, 1.5], [5.95, 3.45, 1.81], [1.49, 0.91, 10.7], [4.15, 7.24, 2.86], [0.61, 1.81, 6.76], [10.4, 10.69, 8.24], [2.06, 9.57, 7.68], [3.7, 4.32, 3.16], [1.8, 6.09, 1.92], [3.59, 2.43, 0.45], [6.78, 7.49, 4.21], [4.34, 7.44, 8.82], [0.41, 2.67, 2.33], [9.58, 8.18, 3.39], [0.56, 7.29, 5.19], [3.59, 3.31, 5.62], [3.54, 9.67, 3.75], [7.54, 4.21, 10.05], [9.37, 2.77, 8.19], [1.55, 4.69, 4.68], [7.73, 5.93, 1.92], [5.59, 1.93, 9.37], [3.83, 10.65, 9.71], [3.96, 5.84, 5.36], [0.15, 4.13, 10.59], [2.36, 0.45, 5.34]], "Si": [[7.03, 2.61, 2.65], [4.15, 5.93, 9.5], [3.17, 4.58, 4.66], [7.83, 9.15, 10.27], [10.04, 8.16, 4.93], [10.45, 3.04, 7.0], [8.55, 5.02, 2.97], [7.54, 6.57, 5.3], [10.47, 7.68, 9.83], [2.9, 0.32, 3.79]], "W": [[0.45, 1.2, 1.29], [6.56, 10.47, 6.02], [3.27, 8.6, 2.08], [3.91, 1.58, 9.76]], "Zn": [[5.18, 5.0, 6.66], [7.87, 2.94, 5.72], [5.65, 10.85, 2.77], [1.02, 4.88, 9.13], [2.4, 8.0, 9.02], [0.13, 6.18, 6.71], [0.04, 3.62, 3.97], [3.51, 9.93, 6.54], [8.47, 0.3, 1.06], [0.25, 5.39, 1.1], [5.2, 2.28, 5.43], [4.17, 2.72, 2.22], [6.48, 3.56, 8.65], [6.53, 4.93, 0.61], [0.67, 10.68, 6.51], [4.84, 9.14, 10.44], [5.95, 7.88, 7.77], [1.09, 6.35, 3.61], [10.6, 8.59, 1.73], [2.44, 2.16, 6.56], [3.58, 5.58, 1.66], [9.24, 1.07, 9.11], [4.85, 7.53, 4.75], [7.74, 7.83, 2.52], [9.21, 9.39, 7.54], [1.2, 10.49, 9.25], [9.28, 3.65, 10.18]]}}, "density": {"method": "The volume that VASP's r²SCAN+rVV10 gave after the learned potential's quench.", "known_error": "It was 4% from the measured density (root mean square) in 45 oxide glasses and dense films.", "g_per_cm3": 4.83}, "thermal_conductivity": {"method": "Calculated by the harmonic theory of Allen and Feldman, in r²SCAN+rVV10 without spin, by our plane-wave PAW DFT code. That relaxed the cell's atoms again at its volume, to 0.003 eV/Å, and found its force constants by perturbation theory, at 500 eV and Γ. They were interpolated to 4×4×4 wavevectors, with the long-ranged forces of the Born charges. A mode's diffusivity sums its couplings to the others by the heat flux, and we gave that sum's delta function a Gaussian's standard deviation of 1.1 meV, which is four spacings of the lower half of the modes. The modes have Bose–Einstein statistics, and the structure is frozen at every temperature. Anharmonicity, the long free paths of sound waves, any electrons' heat and a film's interfaces are left out.", "known_error": "It usually reads low, and it failed its check on films. For about 55 bulk oxide glasses at room temperature, it gave a median 0.8 of the measured value, and 0.65 to 1.1 for eight in ten. About a quarter of those were measured as diffusivities, which we multiplied by our own heat capacities. For 19 oxide and nitride films the median was 0.8 too, but that range was 0.5 to 1.6, and it predicted the changes between one laboratory's films no better than assuming none. In–Zn and In–Ga–Zn oxides read 0.45 to 0.75, and no oxide of Hf or Zr could be checked. Other temperatures are nearly unchecked, and the cold values can be much lower still, as Si₃N₄'s was at 100 K.", "at_300_k_w_per_m_k": 0.583, "along_x_y_and_z_at_300_k_w_per_m_k": [0.604, 0.544, 0.602], "by_temperature_w_per_m_k": {"100 K": 0.365, "150 K": 0.458, "200 K": 0.515, "250 K": 0.555, "300 K": 0.583, "400 K": 0.622, "500 K": 0.646, "600 K": 0.661}}, "dielectric_response": {"method": "Perturbation theory in r²SCAN+rVV10 by our DFT code, on a shifted 2×2×2 mesh, with the ions' part from the harmonic modes at Γ. One soft mode can dominate that part in a cell.", "known_error": "These weren't themselves checked against measurements. In 356 oxide cells both constants were a median 2% above those of a method in VASP, whose static constant erred by about 25% against measured oxides. That one was 1.6 to 1.8 times too high for five of nine films with much La or Zr, and only 0.4 to 0.6 of the four highest measured constants, those of Nb₂O₅, SrTa₂O₆, LaLuO₃ and a bismuth borate.", "electronic_dielectric_constant": 3.29, "static_dielectric_constant": 10.2, "mean_born_charges_e": {"O": -1.85, "Si": 3.19, "W": 4.73, "Zn": 2.15}}, "run_times": ["r²SCAN+rVV10 relaxation, perturbation theory with a field and Allen–Feldman sums in our DFT code (100 atoms): 477 s on 16 vCPUs (AMD EPYC)."]}